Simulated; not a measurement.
{"step": "SiFN(CH3)2* → N(CH3)2* + SiF*", "face": "NbSi₂(10-12)", "about": "Part of a network of reactions for the thermal atomic layer deposition of NbSi2 on itself. The slab was cut from the crystal at rev-vdW-DF2's lattice (a = 4.810, c = 6.607 Å), and is 7.6 Å thick, with its lowest 52% of atoms held and Si outermost. In rev-vdW-DF2 it had the lowest surface energy, by only 1 to 3%, of 24 endings of 6 low-index faces that aren't polar, each in its smallest cell, at chemical potentials midway between those of the film's equilibria with its two neighbouring solids. In rev-vdW-DF2's tests of this slab with Cl, CO and an adatom, a finer k-mesh than the energies' moved an energy of adsorption by up to 0.006 eV (0.5%), a wider cell (where the site was the same) by 0.01 eV (1.0%), and more held layers by 0.03 eV (2.5%), where the percentages are of those energies' mean size.", "method": "Plane-wave PAW DFT in our DFT code. rev-vdW-DF2 made the structures and vibrations, from starts that learned potentials proposed, and r²SCAN+rVV10, optB88-vdW and RPBE are single points on those structures. optB88-vdW is close kin to rev-vdW-DF2, so their agreement shows little, and RPBE has no dispersion, so it binds large fragments too weakly. A star marks what is adsorbed. Each fragment is alone in its cell on a clean face, where a film that grows is crowded and rough. Energies are electronic, with no zero-point energy unless they say so. The slab is Nb27Si60, with its lowest 45 atoms held, in a cell of 1.53 nm² by 25 Å, with a dipole correction. Its k-mesh is 2×2 shifted for structures and 3×3 shifted for energies, which are extrapolated from a Gaussian smearing of 0.2 eV. Each energy had a search for lower electronic states. rev-vdW-DF2's also tested for a magnet, and the other methods have spin only where it found one. Wavenumbers are with the slab held still, so by the reduced mass the stretch of a bond to one of its atoms is too low, by up to about half where that atom is much the lighter. Reactants and products are each at their lowest found, and apart, from runs that aren't among those timed here. Atoms count as bonded within 1.22 times the sum of their covalent radii plus 0.1 Å, and hollows of different stacking aren't told apart.", "search": "The learned potential PET-MAD began 18 scans and 40 guesses with the bonds half made, and refined the lowest, which it also tried at 24 other places. Another learned potential climbed from 32 copies of the lowest tops. DFT tried 3 of the lowest paths, and a lower one may exist. Moves between sites and conformers are taken to be faster than the step. One calculator jumped between all these structures, which is the likely cause of any warning on its trajectory's energy.", "known_errors": ["Against 15 barriers of small molecules on Ru, Rh, Ir and NiAl, derived from measurements (three are those of functionals that match molecular beams, one of them RPBE), the mean absolute error was 0.41 eV (46% of the mean size) in rev-vdW-DF2, 0.50 (55%) in r²SCAN+rVV10, 0.35 (39%) in optB88-vdW and 0.16 (18%) in RPBE. On average rev-vdW-DF2 put the 7 from the gas 0.56 eV (77%) too low, the 5 splittings on the surface 0.29 eV (31%) too low and the 3 recombinations 0.28 eV (22%) too high. In rev-vdW-DF2, 29 differences between them of over 0.2 eV (0.87 on average) were 58% off, and 86% had the right sign. So rev-vdW-DF2 missed our pass mark (0.2 eV and 25%, with differences under 50% off and 85% right in sign). RPBE met it. Trends between faces are barely tested. No measured case had a halogen, a precursor or a large ligand, or was on Mo or a silicide.", "A random 162 steps were searched again on PET-MAD alone, about three times as hard and from another seed. In rev-vdW-DF2 its top was over 0.1 eV lower (about 14% of a typical barrier) in 24, and that much higher in 11. Only 10 of the lower ones were converged saddles that lead to the products, and those were at most 0.5 eV lower.", "As a test of the program alone, VASP made r²SCAN+rVV10 single points on the same structures for 1099 steps of smaller fragments without spin. Its barriers differed from our DFT code's by a mean 0.004 eV (0.6% of their mean size), and by at most 0.03."], "outcome": "The top is a saddle that was converged on DFT's forces, with a negative curvature along its mode. DFT relaxations from its two sides gave the structures before and after it. Those could stop at 0.05 eV/Å, so either may be a shelf and no true minimum.", "top_above_the_reactants_eV": {"rev-vdW-DF2": 0.35, "r²SCAN+rVV10": 0.41, "optB88-vdW": 0.34, "RPBE": 0.28, "range": "0.13 eV, 38% of their mean size (0.07 eV without RPBE)"}, "reaction_energy_eV": {"rev-vdW-DF2": -0.36, "r²SCAN+rVV10": -0.39, "optB88-vdW": -0.34, "RPBE": -0.39, "range": "0.05 eV, 14% of their mean size (0.05 eV without RPBE)", "signs": "agree"}, "rates": {"about": "By transition-state theory, at kT/h over the highest in free energy of the top and the two sides, with no tunnelling, diffusion or count of equivalent paths. Where two fragments meet, a constant is per site, and is to be multiplied by both coverages. The adsorbate's atoms vibrate harmonically on a rigid slab, with imaginary modes and those under 50 cm⁻¹ raised to that, which understates the entropy of what is loosely bound.", "°C": [200, 300, 400], "forward": {"rev-vdW-DF2_zero_point_change_to_the_top_eV": -0.04, "rev-vdW-DF2_prefactor_over_the_top_at_300_°C_per_s": "1.3e+13", "log10_rate_constant_per_s": {"rev-vdW-DF2": [9.8, 10.4, 10.9], "r²SCAN+rVV10": [9.2, 9.9, 10.4], "optB88-vdW": [10.0, 10.5, 11.0], "RPBE": [10.5, 11.0, 11.4], "range": [1.3, 1.1, 1.0], "range_without_RPBE": [0.8, 0.6, 0.6]}}, "backward": {"rev-vdW-DF2_zero_point_change_to_the_top_eV": -0.03, "rev-vdW-DF2_prefactor_over_the_top_at_300_°C_per_s": "1.2e+13", "log10_rate_constant_per_s": {"rev-vdW-DF2": [5.8, 7.1, 8.0], "r²SCAN+rVV10": [4.9, 6.4, 7.4], "optB88-vdW": [6.2, 7.5, 8.3], "RPBE": [6.3, 7.5, 8.3], "range": [1.4, 1.1, 0.9], "range_without_RPBE": [1.3, 1.1, 0.9]}}}, "in_rev-vdW-DF2": {"apart": {"SiFN(CH3)2*": "N to 1 Si; Si to 2 Nb and 1 Si", "N(CH3)2*": "N to 1 Nb and 1 Si", "SiF*": "Si to 2 Nb and 3 Si"}, "along_the_path": {"before": {"eV_against_the_top_on_the_structures_mesh": -0.17, "parting_N5–Si10_Å": 1.96, "bonded": "N to 1 Si; Si to 2 Nb and 2 Si"}, "top": {"eV_against_the_top_on_the_structures_mesh": 0.0, "parting_N5–Si10_Å": 2.57, "bonded": "N to 1 Si; Si to 2 Nb and 3 Si"}, "after": {"eV_against_the_top_on_the_structures_mesh": -0.05, "parting_N5–Si10_Å": 3.08, "bonded": "N to 1 Si; Si to 2 Nb and 3 Si"}}, "at_the_top": {"bonds_to_the_slab_Å": {"N5–Si(s)": [1.8], "Si10–Nb(s)": [2.57, 2.61], "Si10–Si(s)": [2.64, 2.77, 2.81]}, "own_bonds_Å": {"C1–N5": 1.46, "N5–C6": 1.47, "Si10–F11": 1.62}, "bader_charge_e": -0.81, "bader_charges_e": {"C1": 0.32, "N5": -1.38, "C6": 0.31, "Si10": 0.72, "F11": -0.86}, "work_function_eV": {"clean": 4.98, "with_it": 4.67}, "d_band_centre_of_the_bonded_atoms_when_clean_eV": 0.62, "largest_move_of_a_slab_atom_Å": 0.12, "wavenumbers_cm-1": "85i 75 83 115 124 169 192 236 244 251 287 291 332 521 812 909 1026 1064 1113 1132 1219 1379 1401 1409 1427 1430 1447 2882 2885 2944 2963 2972 3002", "structure_Å": "C1 0.00 0.00 2.16; H2 -1.06 0.29 2.22; H3 0.06 -0.95 1.61; H4 0.38 -0.16 3.18; N5 0.80 1.02 1.49; C6 0.83 2.27 2.26; H7 1.49 3.00 1.77; H8 1.21 2.07 3.27; H9 -0.18 2.71 2.34; Si10 3.27 0.66 0.91; F11 3.48 0.81 2.51; Si(s) 0.96 1.12 -0.30; Nb(s) 3.31 2.18 -1.17; Nb(s) 4.74 -0.74 -0.75; Si(s) 2.40 -1.84 -0.05; Si(s) 5.72 1.65 0.06"}}, "run_times": ["a search for a fragment's poses with the learned potential PET-MAD (98 atoms): 849 s on 16 vCPUs (AMD EPYC).", "a search for a step's saddles with the learned potential PET-MAD (98 atoms): 368 s on 16 vCPUs (AMD EPYC).", "rev-vdW-DF2 search for a saddle and its ends in our DFT code, with the learned potential PET-MAD choosing the steps, 2 runs (98 atoms): 296 to 2,056 s each on 16 vCPUs (AMD EPYC, Intel Xeon).", "rev-vdW-DF2 relaxation of a slab in our DFT code (87 atoms): 33 s on 16 vCPUs (AMD EPYC).", "rev-vdW-DF2 single point on a slab in our DFT code, with a search for lower electronic states, 3 runs (87 to 98 atoms): 16 to 755 s each on 16 vCPUs (AMD EPYC, Intel Xeon).", "r²SCAN+rVV10 single point on a slab in our DFT code, with a search for lower electronic states, 2 runs (87 to 98 atoms): 89 to 178 s each on 16 vCPUs (AMD EPYC).", "optB88-vdW single point on a slab in our DFT code, with a search for lower electronic states, 2 runs (87 to 98 atoms): 48 to 186 s each on 16 vCPUs (AMD EPYC, Intel Xeon).", "RPBE single point on a slab in our DFT code, with a search for lower electronic states, 2 runs (87 to 98 atoms): 24 to 40 s each on 16 vCPUs (AMD EPYC).", "searches for saddles and their ends with a learned potential, and not DFT (98 atoms): 10 s on one shared H100.", "rev-vdW-DF2 force constants of an adsorbate by finite differences in our DFT code, 2 runs (98 atoms): 499 to 805 s each on 16 vCPUs (AMD EPYC)."]}